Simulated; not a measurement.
{"formula": "NaYbIrH6", "space_group": "F-43m", "property": "relaxed structure and formation energy", "method": {"name": "r²SCAN", "program": "dft", "known_error": "On compounds other than oxides and halides in our tests, it missed measured formation enthalpies by 0.06 eV per atom and volumes by 1.6% on average. Its competing phases and elements may have used any of our builds. Put on one zero, their energies agreed within 0.13 meV per atom in nine of ten, but about one magnetic run in fifty ended in another state."}, "notes": ["A learned potential took the relaxation's first steps, and DFT finished it. No distortion of lower symmetry was looked for, except any that an order of spins or orbitals brings, so the crystal may be unstable against one.", "The hull is built from a list of measured and predicted phases of these elements, in the same method. Most of those were relaxed by a learned potential and then loosely by DFT, which in a few left the potential's cell as it was.", "In our tests the cohesive energies of 22 transition metals missed by 0.4 eV per atom on average, and a compound carries its elements' errors in proportion.", "The formation energy leaves out zero-point energy, which matters with so much hydrogen.", "The formation energy is relative to bcc Na, fcc Yb, fcc Ir and H₂ molecules.", "Our list of phases has no other structure of this formula, so none was compared.", "r²SCAN binds trivalent Yb too weakly, by about 0.6 eV for each Yb atom beyond its usual error, and divalent YbCl₂ by 0.4, in our tests against measurement."], "caution": "Some of these results are doubtful; see the notes after them.", "values": {"formation_energy_eV_per_atom": -0.631, "energy_above_hull_meV_per_atom": 0, "cohesive_energy_eV_per_atom": 3.32, "band_gap_eV": 0.07, "gap_is_direct": true, "least_direct_gap_eV": 0.07, "density_g_per_cm3": 7.23, "volume_Å3_per_atom": 10.06, "magnetic_order": "none", "formation_energy_with_spin_orbit_eV_per_atom": -0.624, "band_gap_with_spin_orbit_eV": 0.0, "states_at_fermi_level_with_spin_orbit_per_eV_per_atom": null, "dimensions_of_bonding": 3, "is_polar": false, "nearest_neighbours_Å": {"Ir–H": 1.67, "Na–H": 2.52, "Yb–H": 2.52}, "neighbours": {"Na": "12 H at 2.52 Å [NaH₁₂ cuboctahedron]", "Yb": "12 H at 2.52 Å and 4 Ir at 3.09 Å [YbH₁₂ cuboctahedron]", "Ir": "6 H at 1.67 Å, 4 Na at 3.09 Å and 4 Yb at 3.09 Å [IrH₆ octahedron]", "H": "1 Ir at 1.67 Å, 2 Na at 2.52 Å and 2 Yb at 2.52 Å"}, "shortest_distances_of_other_pairs_Å": {"Na–Yb": 3.56}, "lowest_mixture_of_other_formulas": [{"formula": "Yb3Ir2H12", "space_group": "P-3m1", "share_of_atoms": 0.63, "formation_energy_eV_per_atom": -0.636, "structure_is_by_analogy": true}, {"formula": "Na3IrH6", "space_group": "Pnma", "share_of_atoms": 0.37, "formation_energy_eV_per_atom": -0.468, "structure_is_from": "the Materials Project"}], "energy_above_that_mixture_meV_per_atom": -57}, "structure": {"cell": {"a": 7.128}, "sites": [["Na", "4a", 0, 0, 0], ["Yb", "4b", 0.5, 0.5, 0.5], ["Ir", "4c", 0.25, 0.25, 0.25], ["H", "24g", 0.0152, 0.25, 0.25]], "relaxed_in": "r²SCAN", "before_relaxation": {"source": "a guess, made by putting other elements into another crystal's structure, and relaxing or resizing it with learned potentials", "space_group": "F-43m", "cell": {"a": 7.087}, "sites": [["Na", "4a", 0, 0, 0], ["Yb", "4b", 0.5, 0.5, 0.5], ["Ir", "4c", 0.25, 0.25, 0.25], ["H", "24g", 0.0132, 0.25, 0.25]]}}, "notes_on_the_results": {"notes": ["The values with spin–orbit coupling rest on a further run, with no atom moved. All the others leave it out. The states vary steeply with energy near the Fermi level, so their average can be far from the density at that level itself.", "With a gap as narrow as this crystal's, r²SCAN can put the wrong valley lowest, as it does in Ge.", "Through its 12 H, Na shares faces with 6 Yb and 4 Ir, and corners with 12 Na. Through its 12 H, Yb shares faces with 6 Na and 4 Ir, and corners with 12 Yb. Through its 6 H, Ir shares faces with 4 Na and 4 Yb.", "The relaxed crystal is itself among the listed phases, one built by analogy with a form of NaCaIrH₆.", "No moments survive from a start with parallel spins.", "The band gap is direct, at X. r²SCAN puts ytterbium's filled 4f states too high, so the real gap may be much wider than r²SCAN's.", "With spin–orbit coupling any gap is at most 0.03 eV."]}, "run_times": {"relaxation_and_ground_state": ["The learned potential PET-MAD, first guess at the structure, which DFT may not use (9 atoms): 10 s on 4 vCPUs (AMD EPYC).", "r²SCAN single point, 4 runs (9 atoms): from 6 s (5×5×5 k-mesh, spin-polarised) to 7 s (1,024 k-points) on 4 vCPUs (AMD EPYC), summing to 25 s.", "r²SCAN relaxation, 2 runs (9 atoms): 7 s (432 k-points, 2 steps) and 12 s (6×6×6 k-mesh, 6 steps) on 4 vCPUs (AMD EPYC).", "r²SCAN single point (9 atoms, 7×7×7 k-mesh, spin-polarised, light settings): 8 s on 4 vCPUs (AMD EPYC).", "r²SCAN single point with band energies, 3 runs (9 atoms, 8×8×8 k-mesh): from 8 s (bands at 28 k-points) to 11 s (bands at 96 k-points) on 4 vCPUs (AMD EPYC), summing to 27 s.", "r²SCAN+SOC single point with band energies (9 atoms, 7×7×7 k-mesh, bands at 8 k-points): 11 s on 4 vCPUs (AMD EPYC).", "r²SCAN+SOC single point with density of states (9 atoms, 6×6×6 k-mesh, 12×12×12 k-mesh for the density of states): 12 s on 16 vCPUs (AMD EPYC).", "Together these used 9.9 vCPU-minutes."]}}